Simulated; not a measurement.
{"formula": "MgCo6Zn6", "space_group": "Immm", "property": "Bader charges", "method": {"name": "r²SCAN, with Bader's analysis of the density", "program": "our DFT code", "known_error": "In our tests on over 100 crystals, our DFT code's and VASP's mean charges of an element differed by 0.01 e in the median, and by about 0.3 e at most, in perchlorates, where our DFT code's match a calculation with all the electrons."}, "notes": ["Sites are numbered by element in the order of the structure's list, and are given only where an element's atoms differ by 0.05 e or more.", "A Bader charge is not an oxidation state: in a salt it's usually smaller, and in an alloy it also counts how the atoms share the space.", "Our own script averages the atoms' charges, and gives any maximum of the density on a bond between two like atoms of a non-metal or metalloid to those atoms.", "Electrons between the atoms, as in an electride, count as an atom's unless the density has a maximum there.", "The remaining notes are on the crystal's structure and ground state.", "r²SCAN puts the magnetic metals Cr, Fe and Co too low in energy beside many of their compounds, so one that has been made can seem unstable, most of all where that element is among its competing phases.", "r²SCAN can give a metal moments that are too large, or that the real one lacks, and can choose the wrong order."], "values": {"mean_charges_e": {"Mg": 1.63, "Co": -0.26, "Zn": -0.01}, "charges_of_unlike_sites_e": {"Zn1": 0.01, "Zn2": 0.05, "Zn3": -0.1}, "mean_basin_volumes_Å3": {"Mg": 6.0, "Co": 13.2, "Zn": 14.4}}, "structure": {"cell": {"a": 4.837, "b": 8.446, "c": 8.38}, "sites": [["Mg", "2a", 0, 0, 0], ["Co", "4h", 0, 0.259, 0.5], ["Co", "8k", 0.25, 0.25, 0.25], ["Zn", "4g", 0, 0.3267, 0], ["Zn", "4i", 0, 0, 0.344], ["Zn", "4j", 0.5, 0, 0.1856]], "relaxed_in": "r²SCAN", "starting_structure": "a calculated one from the Alexandria database"}, "ground_state": {"method": "r²SCAN", "program": "our DFT code", "energy_above_hull_meV_per_atom": 48, "magnetic_order": "ferromagnetic"}, "run_times": {"this_property": ["Our DFT code, r²SCAN single point with Bader charges (13 atoms, 576 k-points, spin-polarised): 80 s on 16 vCPUs (Intel Xeon)."]}}